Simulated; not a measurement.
{"formula": "Zr2ZnAs", "space_group": "P2_1/m", "property": "optical response and colour of a metal", "method": {"name": "r²SCAN", "program": "dft", "known_error": "In our tests on 21 metals, its reflectance near 633 nm missed the measured one by 4 percentage points in the median, but by 19 to 28 in copper, TiN and AuAl₂, and in an earlier test by 38 in VN."}, "notes": ["The spectrum is that of independent particles, without local fields or spin–orbit coupling. The free electrons' damping isn't calculated, but taken as 0.1 eV. The transitions between bands are smeared by 0.1 eV, and their lifetimes, which would smooth peaks and dips, are left out.", "A reflectance is a flat surface's at normal incidence, and the colour is that of its mirror reflection in daylight. They and ε are means over polarisations. The film is free-standing and has that mean ε, and the sunlight is AM1.5G. The sphere is far smaller than the wavelength, and a value for a range is a mean over photon energy. The dip is the lowest clear local minimum from 390 to 750 nm, and its place is only rough.", "The lowest plasmon is taken as the first energy at which ε₁ rises through zero with an ε₂ under 2, or under 5 if that zero is sharp. The strongest peak of energy loss can lie far higher. Over 8 eV ε₁ often grazes zero, so the plasmon can be many eV wide, and another zero could have counted. Its energy hasn't been tested against measurement."], "structure": {"cell": {"a": 5.405, "b": 3.806, "c": 7.711, "beta": 110.53}, "sites": [["Zr", "2e", 0.2093, 0.25, 0.4321], ["Zr", "2e", 0.2172, 0.25, 0.9246], ["Zn", "2e", 0.6788, 0.25, 0.7939], ["As", "2e", 0.6572, 0.25, 0.2917]], "relaxed_in": "r²SCAN", "starting_structure": "a calculated one from the Alexandria database"}, "values": {"unscreened_plasma_energy_of_free_electrons_eV": 3.55, "least_unscreened_plasma_energy_over_polarisations_eV": 2.41, "polarisation_of_plasmon_and_onset": "in the direction in which the crystal conducts best", "lowest_plasmon_eV": 17.37, "interband_onset_eV": null, "reflectance_percent": {"450 nm": 44, "550 nm": 45, "633 nm": 47, "650 nm": 47}, "permittivity_at_633_nm": {"ε1": 4.5, "ε2": 16}, "dip_in_reflectance": {"wavelength_nm": 390, "reflectance_percent": 42}, "interband_ε2": {"0.5 eV": 29, "0.75 eV": 26, "1 eV": 22, "1.25 eV": 23, "1.5 eV": 21, "2 eV": 16, "3 eV": 14, "5 eV": 9.1}, "colour_CIELAB": {"L*": 73, "a*": 1, "b*": 1, "C*": 2}, "sunlight_absorbed_by_an_opaque_piece_percent": 50, "daylight_through_a_10_nm_film_percent": 29, "width_of_hyperbolic_range_eV": 0.0, "absorption_of_a_small_sphere_in_water_um2_per_um3": {"400 to 700 nm": 14, "700 to 1350 nm": 6.1}, "mean_interband_ε2_from_800_to_2500_nm": 23}, "ground_state": {"method": "r²SCAN", "program": "dft", "energy_above_hull_meV_per_atom": 39, "magnetic_order": "none"}, "notes_on_the_results": {"notes": ["The free electrons' plasma energy is 3.55 eV (4.8 along b, 3.0 along a and 2.4 perpendicular to the ab plane). The plasmon is given for light polarised in the direction in which the crystal conducts best. That polarisation's ε₁ first rises through zero at 1.24 eV, but with an ε₂ of 15 that is too damped to count as a plasmon. The lowest zero that is sharp, or has little loss, is the plasmon at 17.37 eV.", "Up to 8 eV, the mean ε₂ of the transitions between bands has a local peak of 11 at 6.0 eV. For light polarised in the direction in which the crystal conducts best, the ε₂ of the transitions between bands is already over 1 at 0.3 eV, the lowest energy that is looked at, so no onset is given. A clear window, in which it stays under 1 just above the plasmon, is looked for only where the plasmon lies under 5 eV.", "At 633 nm, depending on the polarisation, the reflectance runs from 42 to 50%, a contrast of 8 points.", "The absorption of a small sphere of it in water has no strong, clear peak between 0.5 and 5 eV, but rises to 49 μm² per μm³ by 5 eV. The sphere's plasmon needs ε₁ near −3.5 and a small ε₂.", "From 4.60 eV to 6.71 eV, ε₁ is negative for one polarisation and positive for another, and that is the widest of several such stretches. But to count as hyperbolic it has to be larger in size than ε₂ in both, and no such range is 0.05 eV wide. Within that stretch it comes nearest at 6.40 eV, where ε is −3.0 + 11i nearly perpendicular to the bc plane and 2.9 + 11i at 4° from c."]}, "run_times": {"this_property": ["r²SCAN single point with independent-particle optics (8 atoms, 378 k-points, 189-point k-mesh for the optics, 116 bands, k·p interpolation between the k-points): 61 s on 4 vCPUs (AMD EPYC)."]}}